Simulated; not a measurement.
{"formula": "Mg3Au8", "space_group": "C2/m", "property": "Bader charges", "method": {"name": "r²SCAN, with Bader's analysis of the density", "program": "our DFT code", "known_error": "In our tests on over 100 crystals, our DFT code's and VASP's mean charges of an element differed by 0.01 e in the median, and by about 0.3 e at most, in perchlorates, where our DFT code's match a calculation with all the electrons."}, "notes": ["Sites are numbered by element in the order of the structure's list, and are given only where an element's atoms differ by 0.05 e or more.", "A Bader charge is not an oxidation state: in a salt it's usually smaller, and in an alloy it also counts how the atoms share the space.", "Our own script averages the atoms' charges, and gives any maximum of the density on a bond between two like atoms of a non-metal or metalloid to those atoms.", "Electrons between the atoms, as in an electride, count as an atom's unless the density has a maximum there.", "The values leave out spin–orbit coupling."], "structure": {"cell": {"a": 9.324, "b": 4.024, "c": 10.472, "beta": 104.32}, "sites": [["Mg", "2a", 0, 0, 0], ["Mg", "4i", 0.0996, 0, 0.6418], ["Au", "4i", 0.1806, 0, 0.2725], ["Au", "4i", 0.2723, 0, 0.91], ["Au", "4i", 0.3699, 0, 0.5451], ["Au", "4i", 0.4558, 0, 0.1811]], "relaxed_in": "r²SCAN", "starting_structure": "a calculated one from the Alexandria database"}, "values": {"mean_charges_e": {"Mg": 1.65, "Au": -0.62}, "charges_of_unlike_sites_e": {"Au1": -0.56, "Au2": -0.55, "Au3": -0.79, "Au4": -0.57}, "mean_basin_volumes_Å3": {"Mg": 5.6, "Au": 21.7}}, "ground_state": {"method": "r²SCAN", "program": "our DFT code", "energy_above_hull_meV_per_atom": 3, "magnetic_order": "none"}, "run_times": {"this_property": ["Our DFT code, r²SCAN single point with Bader charges (11 atoms, 540 k-points): 19 s on 16 vCPUs (AMD EPYC)."]}}